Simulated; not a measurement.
{"property": "adsorption energy", "adsorbate": "C4F6", "adsorbate_name": "hexafluorobutadiene", "adsorbate_formula": "C4F6", "surface": "Ru(0001), with a quarter layer of O in hcp hollows (2×2)", "series": ["Adsorption of the fluorocarbons on Ru(0001), with a quarter layer of O in hcp hollows (2×2), changing the carbon frame", "Adsorption of C4F6 on metals with adsorbed O, changing the metal, with its usual cover of O", "Adsorption of C4F6 on the metals, nitrides and oxides that meet in selective deposition, changing the surface", "Adsorption of C4F6 on Ru(0001), changing how the surface is ended"], "definition": "The energy of the slab with one adsorbate, less those of the relaxed clean slab and the free adsorbate, so that a negative one means binding. It has no zero-point, thermal or spin–orbit term.", "method": "Plane-wave PAW DFT, with a dipole correction and Gaussian smearing of 0.2 eV, extrapolated to none. r²SCAN+rVV10 relaxed the slabs at a cutoff of 570 eV with a shifted 2×2 mesh, and their energies are single points with a shifted 3×3 mesh. rev-vdW-DF2 and vdW-DF2 each relaxed the lowest structure and its references again, with no search of its own (so a looser form may be lower in it) and with the slab scaled to its own lattice, at 510 eV (570 for vdW-DF2). The free adsorbate is in a box, at Γ with 0.01 eV of smearing, relaxed from a conformer that the learned potential OrbMol chose. The DFT code's cutoffs are the middle of a smooth edge, and its single points have its search for lower electronic states. The slab's runs have no spin.", "slab": "The slab was cut from the bulk crystal, with 4 atomic layers. The lowest 2 are held at the bulk's places. Its cell has 64 Ru and 4 O, and one adsorbate on one side, which is 0.99 per nm².", "search": "The learned potential PET-MAD with D3 and another learned potential proposed poses from 240 starts and 64 further moves. DFT took a few steps in 13 trials, and went on to relax 3. The search was for the whole molecule, and didn't look for its reactions, whose products may lie much lower. Starts were put in contact, so a barrier may lie between the gas and a structure here.", "known_errors": "This sort of face wasn't checked against measurements. On others r²SCAN+rVV10 mostly bound small adsorbates too strongly, with mean errors of 23% for atoms, radicals and CO on bare metals, 31% for other molecules there and 41% on bare conducting compounds. Against the RPA on its own structures, on Cu, Ru, Mo and TiN, r²SCAN+rVV10 bound molecules more strongly by 0.42 eV on average (44%, in 38 cases), and atoms and radicals by 0.45 eV (12%, in 17). rev-vdW-DF2 did so by 21% and 13%. In 70 random cases, two searches that were at least as thorough as this one differed by over 0.05 eV in five (by up to 1.2 eV, or about 50%), and in a sixth only one of them found a minimum with the molecule whole. So a lower structure is missed in a few per cent or more. In 25 cases, 1.3 to 2 times the area moved the energy by 0.02 eV on average (1%), and 0.19 at most. On ten metallic faces two more held layers moved CO's and O's energies by 0.06 eV on average (2%), and by 0.13 at most.", "adsorption_energy_eV": {"r²SCAN+rVV10": -2.32, "rev-vdW-DF2": -1.81, "vdW-DF2": -0.74}, "agreement": "The 3 functionals agree on the sign. They span 1.58 eV, or 68% of r²SCAN+rVV10's value.", "lower_product_from_another_start": {"about": "So in r²SCAN+rVV10 the whole adsorbate is at best metastable. The barrier to this wasn't calculated and may be high, and other products may lie lower.", "binding": "It is split into F (bonded to the surface's Ru) and C4F5 (bonded to the surface's O and Ru). Within the adsorbate 1 C–F bond opened. Within the slab 3 Ru–O bonds opened and 1 Ru–O bond formed.", "energy_from_the_same_zero_eV": {"r²SCAN+rVV10": -3.12, "rev-vdW-DF2": -2.56, "vdW-DF2": -1.68}}, "in_r²SCAN+rVV10": {"geometry": {"about": "A bond here is a distance within 0.4 Å of the sum of two covalent radii, or 0.3 Å with H.", "binding": "3 of its C are each bonded to 1 Ru of the surface; 1 of its C is bonded to 1 O of the surface. Within the slab 1 Ru–O bond opened.", "bonds_to_the_surface": {"adsorbate C (which had bonds to 1 C and 2 F) to surface Ru": {"ang": [2.1], "bond_index_ICOBI": [0.61]}, "adsorbate C (which had bonds to 2 C and 1 F) to surface Ru (which had 1 O among its neighbours)": {"ang": [2.15, 2.21], "bond_index_ICOBI": [0.49, 0.42]}, "adsorbate C (which had bonds to 1 C and 2 F) to surface O (which had bonds to 3 Ru)": {"ang": [1.35], "bond_index_ICOBI": [1.03]}}, "height_of_its_lowest_C_over_the_outermost_O_ang": 0.77, "its_most_changed_bonds_free_and_adsorbed_ang": {"C–C": [[1.333, 1.546], [1.333, 1.508], [1.437, 1.432]], "C–F": [[1.312, 1.378], [1.308, 1.368], [1.309, 1.36], [1.312, 1.349]]}, "largest_move_in_the_slab_but_for_H_ang": {"O": 1.32}, "shortest_distance_to_its_periodic_images_ang": 6.28}, "parts_of_the_energy_eV": {"straining_the_slab": 1.64, "straining_the_adsorbate": 4.35, "between_its_periodic_images_without_the_slab": 0.0, "joining_the_two_in_those_shapes": -8.31}, "rVV10's_term_within_the_whole_eV": -0.75, "bader_charges_e": {"net_on_the_adsorbate's_atoms": -0.06, "at_its_closest_bonds_before_and_after": {"surface Ru": [-0.01, 0.14], "adsorbate C (which had bonds to 1 C and 2 F)": [1.26, 1.05], "surface O (which had bonds to 3 Ru)": [-0.93, -1.15], "adsorbate C (which had bonds to 2 C and 1 F)": [0.72, 0.49]}}, "dipole_of_the_free_adsorbate_debye": 1.0, "work_function_clean_and_covered_eV": [5.29, 5.9], "d_band_centre_of_the_clean_site_from_the_fermi_level_eV": {"Ru": -1.64}, "other_relaxed_structures": [{"binding": "3 of its C are each bonded to 1 Ru of the surface; 1 of its C is bonded to 1 O of the surface; 1 of its F is bonded to 1 Ru of the surface. Within the slab 2 Ru–O bonds opened and 1 Ru–O bond formed.", "closest_bonds": ["adsorbate C (which had bonds to 1 C and 2 F) to surface Ru (which had 1 O among its neighbours), 2.10 Å", "adsorbate C (which had bonds to 2 C and 1 F) to surface Ru (which had 1 O among its neighbours), 2.12 Å"], "energy_from_the_same_zero_eV": -2.25}], "structure": {"about": "In Å, from the slab's nearest atom, with z along the outward normal.", "cell_ang": [[10.788, 0.0, 0.0], [-5.394, 9.343, 0.0], [0.0, 0.0, 28.0]], "adsorbate": ["F 1.70 0.58 1.29", "C 0.40 0.85 0.98", "F -0.29 0.62 2.12", "C 0.32 2.34 0.58", "F 1.34 3.02 1.18", "C -0.89 3.10 0.50", "F -0.79 4.36 1.01", "C -2.32 2.65 0.39", "F -3.12 3.48 1.13", "F -2.50 1.39 0.92"], "nearest_atoms_of_the_slab": ["O 0.00 0.00 0.00", "Ru -2.66 2.77 -1.67", "Ru 0.03 2.82 -1.49", "Ru -1.27 5.11 -1.63", "Ru 1.35 0.41 -1.68", "O -2.71 5.93 -0.51", "Ru -1.34 0.41 -1.67", "Ru -3.95 0.39 -1.61", "Ru 2.67 2.77 -1.69", "O -5.40 1.21 -0.51", "Ru -4.12 5.07 -1.61", "Ru 1.28 5.10 -1.63", "O 2.70 5.89 -0.48", "Ru -5.39 2.87 -1.61", "Ru 3.96 0.40 -1.62", "Ru 0.01 -1.86 -1.71", "Ru 2.71 -1.80 -1.63"]}}, "as_the_other_functionals_relaxed_it": {"rev-vdW-DF2": {"lattice_longer_by_percent": 0.5, "bond_from_its_C_to_Ru_ang": 2.11}, "vdW-DF2": {"lattice_longer_by_percent": 3.6, "binding": "1 of its C is bonded to 1 O of the surface; 3 of its C are each bonded to 1 Ru of the surface. Within the slab 1 Ru–O bond opened.", "bond_from_its_C_to_O_ang": 1.36}}, "orbital_levels_from_the_vacuum_eV": {"about": "An empty level within 1.2 eV of the vacuum is left out.", "r²SCAN+rVV10": {"free_adsorbate": {"highest_filled": -6.39, "lowest_empty": -1.8}}}, "runs_below": "They are those on the slab with its adsorbate, and any that ran out of memory. The references' had like inputs, and are left out with their warnings. The first steps were stopped after six on purpose, which the DFT code can call a failure.", "run_times": ["relaxations with a learned potential, and not DFT (78 atoms): 19 s on one shared H100.", "search for poses with the learned potential PET-MAD-S 1.6.0 and D3 (78 atoms): 848 s on 16 vCPUs (AMD EPYC).", "r²SCAN+rVV10 first steps from several poses in the DFT code, 4 runs (78 atoms): 647 to 1,503 s each on 8 vCPUs (AMD EPYC, Intel Xeon).", "r²SCAN+rVV10 relaxation, 3 runs (78 atoms): 136 to 238 s each on 8 vCPUs (AMD EPYC, Intel Xeon).", "r²SCAN+rVV10 single point, 3 runs (78 atoms): 601 to 2,398 s each on 8 vCPUs (Intel Xeon).", "rev-vdW-DF2 relaxation, 2 runs (78 atoms): 101 to 126 s each on 8 vCPUs (AMD EPYC).", "rev-vdW-DF2 single point, 2 runs (78 atoms): 308 to 359 s each on 8 vCPUs (Intel Xeon).", "vdW-DF2 relaxation, 2 runs (78 atoms): 265 to 353 s each on 8 vCPUs (Intel Xeon).", "vdW-DF2 single point, 2 runs (78 atoms): 120 to 192 s each on 8 vCPUs (AMD EPYC, Intel Xeon)."]}